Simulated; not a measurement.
{"formula": "InAs", "space_group": "F-43m", "property": "a dopant's or impurity's charge states, levels and formation energy", "of": {"defect": "La on In's site"}, "series": ["Guests on In's site in InAs (F-43m)", "La on In's site in different crystals"], "results": {"r²SCAN+rVV10": {"method": {"name": "r²SCAN+rVV10 supercell at one k-point, searched from several starting structures in PBEsol, corrected for its size, and set against HSE06's band edges", "program": "VASP 6.6.1 for the supercells and the alignment of the band edges, and our DFT code for the host's permittivities, gap in HSE06 and competing phases, with our own scripts for the search, the relaxations and the size correction", "known_error": "As it's run here, against 16 measured levels of s and p elements on a site (12 in Si or Ge), this method was 0.09 eV off on average, or 7% of the gap (34% at worst), where guessing mid-gap is 31% off. That passed our mark. It gave no value for 2 more. For impurities of all sorts it missed our pass mark in Ge, since it lacked over a fifth of the levels and it often mistook the change from one guest to another: 29 levels were 24% of the gap off on average, and mostly too high. The tests of the method as it's run here weren't blind: the calculation, and our rules for which values count, were refined after results on those cases had been seen, though nothing was fitted to them. Formation energies were checked only for 8 interstitial 3d metals in Si, and were 0.43 eV (16%) from measured ones on average, and mostly too low.", "formation_energies": "They are VASP's, and aren't shifted to our DFT code's, since no repeat in that code gave one. Only one of the host's elements is set by our DFT code's formation energy of the host. VASP's PAW files here are lighter, and on 247 binary compounds such files' formation energies differed from our DFT code's by 2% on average, but by up to 0.6 eV an ion in oxides."}, "values": {"stable_charges": null, "transition_levels": null, "formation_energy_with_fermi_level_at_valence_band_top_eV": null, "formation_energy_with_fermi_level_in_mid_gap_eV": null}}, "HSE06": {"method": {"name": "HSE06 supercell at one k-point, with the atoms relaxed from where r²SCAN+rVV10 left them after a search in PBEsol, and corrected for its size", "program": "Our DFT code, after the semilocal runs in VASP 6.6.1, with our own scripts for the search, the relaxations and the size correction", "known_error": "As it's run here, against 18 measured levels of s and p elements on a site (13 in Si or Ge), this method was 0.08 eV off on average, or 9% of the gap (36% at worst), and mostly too high, where guessing mid-gap is 32% off. That passed our mark. For impurities of all sorts it missed our pass mark in Ge, since it lacked over a fifth of the levels and it often mistook the change from one guest to another: 30 levels were 24% of the gap off on average, and mostly too high. The tests of the method as it's run here weren't blind: the calculation, and our rules for which values count, were refined after results on those cases had been seen, though nothing was fitted to them."}, "values": {"stable_charges": null, "transition_levels": null}}, "DD-RSH-CAM": {"method": {"name": "DD-RSH-CAM supercell at one k-point, with the atoms relaxed from where r²SCAN+rVV10 left them after a search in PBEsol, and corrected for its size", "program": "Our DFT code, after the semilocal runs in VASP 6.6.1, with our own scripts for the search, the relaxations and the size correction", "known_error": "As it's run here, against 16 measured levels of s and p elements on a site (13 in Si or Ge), this method was 0.10 eV off on average, or 10% of the gap (42% at worst), and mostly too high, where guessing mid-gap is 31% off. That passed our mark. It gave no value for 2 more. For impurities of all sorts it missed our pass mark in Ge, since it lacked over a fifth of the levels and it often mistook the change from one guest to another: 30 levels were 23% of the gap off on average, and mostly too high. The tests of the method as it's run here weren't blind: the calculation, and our rules for which values count, were refined after results on those cases had been seen, though nothing was fitted to them."}, "values": {"stable_charges": null, "transition_levels": null}}}, "explaining_quantities": {"about": "These are for the first supercell, and the charges that came out stable, except those whose energy is only an estimate. Each functional relaxes from the last one's structure, and stops once it's predicted to gain under 8 meV more (16 in r²SCAN, after its first step), so distances may be a few hundredths of an Å off its own minimum, or still the last one's. One k-point can split bonds that should be equal, by as much as 6% for a soft centre in a narrow gap, and so a splitting of that size doesn't show a real distortion. A guest's move off its site may be false too. Orbitals are Kohn–Sham ones at the supercell's one k-point, which misses the band edges, and count from that functional's own valence-band top with no correction for the cell's charge, so they aren't transition levels. The nearest atoms needn't all be bonded.", "host_band_edges_on_r²SCAN+rVV10's_structure_with_the_mean_potentials_aligned": {"r²SCAN+rVV10": {"valence_band_top_eV": 0.0, "conduction_band_bottom_eV": 0.13}, "HSE06": {"valence_band_top_eV": -0.16, "conduction_band_bottom_eV": 0.26}}, "r²SCAN+rVV10": {"moments_and_shares": "within VASP's atomic spheres", "nearest_atoms_of_the_replaced_atom_Å": {"As": [2.63, 2.63, 2.64, 2.64]}, "by_charge": {"0": {"is_settled": false, "nearest_atoms_Å": {"As": [2.84, 2.85, 2.89, 2.91]}, "largest_move_of_a_host_atom_Å": 0.42, "the_cell's_moment_μB": 0, "highest_filled_orbital": {"eV": -0.09, "percent_on_the_guest": 9}, "lowest_empty_orbital": {"eV": 1.54, "percent_on_the_guest": 2}}}}, "HSE06": {"moments_and_shares": "Hirshfeld's and Voronoi's, in our DFT code", "nearest_atoms_of_the_replaced_atom_Å": {"As": [2.63, 2.63, 2.64, 2.64]}, "by_charge": {"0": {"is_settled": false, "nearest_atoms_Å": {"As": [2.82, 2.82, 2.85, 2.87]}, "largest_move_of_a_host_atom_Å": 0.37, "the_cell's_moment_μB": 0, "highest_filled_orbital": {"eV": -0.2, "percent_on_the_guest": 4}, "lowest_empty_orbital": {"eV": 1.94, "percent_on_the_guest": 1}}}}, "DD-RSH-CAM": {"moments_and_shares": "Hirshfeld's and Voronoi's, in our DFT code", "nearest_atoms_of_the_replaced_atom_Å": {"As": [2.63, 2.63, 2.64, 2.64]}, "by_charge": {"+1": {"is_settled": false, "nearest_atoms_Å": {"As": [2.87, 2.87, 2.91, 2.94]}, "guest_off_its_site_Å": 0.9, "largest_move_of_a_host_atom_Å": 0.63, "the_cell's_moment_μB": 1, "moment_on_the_guest_μB": 0.12, "highest_filled_orbital": {"eV": -0.12, "percent_on_the_guest": 5}, "lowest_empty_orbital": {"eV": 0.63, "percent_on_the_guest": 11}}, "0": {"is_settled": false, "nearest_atoms_Å": {"As": [2.83, 2.83, 2.86, 2.88]}, "largest_move_of_a_host_atom_Å": 0.39, "the_cell's_moment_μB": 0, "highest_filled_orbital": {"eV": -0.17, "percent_on_the_guest": 5}, "lowest_empty_orbital": {"eV": 2.02, "percent_on_the_guest": 1}}}}}, "structure": {"host": {"relaxed_in": "r²SCAN+rVV10", "relaxed_by": "our DFT code", "cell": {"a": 6.082}, "sites": [["In", "4a", 0, 0, 0], ["As", "4c", 0.25, 0.25, 0.25]], "starting_structure": "a measured one from the Crystallography Open Database"}, "defect_in_r²SCAN+rVV10": {"supercell_vectors_Å": [[9.123, 0.0, -9.123], [0.0, 9.123, -9.123], [9.123, 9.123, 0.0]], "the_16_nearest_atoms_from_the_guest_by_charge_Å": {"0, not settled": [["As", 1.79, -1.38, -1.73], ["As", -1.74, -1.37, 1.8], ["As", -1.5, 1.97, -1.49], ["As", 1.53, 1.94, 1.53], ["In", -3.11, -2.73, 0.04], ["In", 0.04, -2.73, -3.1], ["In", 0.02, -2.72, 3.16], ["In", 3.16, -2.73, 0.03], ["In", -3.01, 0.44, -3.01], ["In", 3.06, 0.44, 3.06], ["In", 3.11, 0.41, -3.06], ["In", -3.07, 0.42, 3.12], ["In", 0.04, 3.43, -2.99], ["In", -3.0, 3.43, 0.05], ["In", 3.05, 3.42, 0.02], ["In", 0.02, 3.43, 3.05]]}}}, "notes": {"on all the methods": ["Charges from +2 to −2 were calculated, in a supercell of 54 atoms whose images lie 12.9 Å apart. There, at one mean-value k-point, away from Γ, VASP relaxed 59 defect structures with PBEsol, and then, with r²SCAN+rVV10, the best at each charge that the defect held. A relaxation stops, often at its first step in the second functional, once it is predicted to gain under 4 meV more in the first or 8 meV in the second (16 after its first step), and that gain is counted. One that runs out of steps may have up to 50 meV left. The size correction (after Kumagai and Oba) uses a static permittivity of 14.7, from our DFT code's perturbation theory with HSE06. Of the structures in PBEsol, 36 began from random distortions, at charges of +2, +1 and 0, and six of these came to no usable end. Where PBEsol left other forms near the best there, the lowest few were relaxed in r²SCAN+rVV10 too. Last, four in PBEsol began from the best structure of a nearby charge. That stage, with its finds carried to nearby charges, lowered the first supercell's own state by 0.24 eV at +2. Since the first supercell's size can decide between close structures, two more of them, at a charge of 0, were relaxed in r²SCAN+rVV10 in a larger one too. For the charge 0 such a structure lies 0.14 eV (32% of HSE06's gap) below the earlier choice there, and 0.04 eV above it in the first supercell. It takes that one's place in both cells. A structure that was replaced didn't go on to the hybrids, in which it could be the lower.", "An electron that might trap itself beside it wasn't sought.", "Only the nearest neighbours are listed, so longer bonds may be left out.", "Every value leaves out spin–orbit coupling, which in r²SCAN+rVV10 narrows the host's gap by 0.11 eV (80%).", "The host was relaxed with its symmetry kept. On a coarser k-mesh that both codes took, VASP's gap with the supercell's PAW files differs from our DFT code's in HSE06 by −0.006 eV (−1.5%), and in DD-RSH-CAM by −0.042 eV (−7.8%). The conduction-band bottom is set by our DFT code's gap, so depths below it from VASP's cells would change by as much against VASP's own.", "DD-RSH-CAM's share of exact exchange comes from the electronic permittivity in HSE06, since r²SCAN nearly closes the gap, and wasn't made self-consistent. Fitted to the screening in the random-phase approximation on r²SCAN's bands, its inverse range is 1.17 Å⁻¹.", "Spin–orbit coupling closes the host's gap in r²SCAN, or nearly does, and may invert its bands, so that gap's change may understate how far the edges move.", "The search can still miss a lower structure. In 91 settled defects of a random sample, twelve further random starting structures at each charge that they held lowered the least energy at some Fermi level by over 0.1 eV in 11, in r²SCAN's first supercell. The median of those falls was 0.4 eV (17% of the gap), and the largest 1.9 eV. Counting unstable charges too, 27 of 424 states fell by over 0.1 eV. This record's values include no such further random structures.", "At a charge of +2, the stage with random starts replaced the search's earlier state, for a gain of under 0.5 eV. That earlier state didn't go on to any larger supercell or hybrid, where it could be the lower. ", "These energies are the first supercell's alone, at one k-point. ", "To scale any error here, 0.1 eV is 23% of this crystal's gap in HSE06. The tests and other runs of ours that the methods' notes cite mostly used earlier builds of the programs."], "on r²SCAN+rVV10": ["The band edges are HSE06's, by our DFT code, 0.4 eV apart, with the top placed by VASP. Aligned by the mean electrostatic potential, HSE06's valence-band top lies 0.16 eV below r²SCAN+rVV10's, and its conduction-band bottom 0.14 eV above r²SCAN+rVV10's, whose gap is 0.13 eV with the supercell's settings. Unless it is said below, a deep level stays put while those edges move, so its depth changes by that edge's shift.", "The defect's levels aren't settled, since no sure result came of the search for a distortion that traps a hole at the neutral defect.", "What follows is what came out all the same, and none of it is settled. The states that are counted give no level in the gap.", "At a charge of 0, it has 4 As at 2.84 to 2.91 Å, where In had 4 As at 2.63 Å, and lies 0.4 Å off the site.", "At a charge of +2 it can rearrange, but the best such structure that was found misses being stable by 0.01 eV where it comes nearest: it has 4 As at 2.90 to 3.09 Å, where In had 4 As at 2.63 Å, and lies 1.3 Å off the site, and one As atom has moved 1.1 Å away from the defect's site, and two As have formed a bond of 2.73 Å.", "Formation energy, not settled: 2.01 eV with the Fermi level in mid-gap (2.01 eV at the valence-band top and 2.01 eV at the conduction-band bottom), under the conditions of growth that favour the defect most, with chemical potentials, counted from the elements at 0 K, of −3.56 eV for La and −0.63 eV for In, in equilibrium with solid LaAs from the Materials Project.", "Where La has a partly filled d or f shell, its levels are less sure, since r²SCAN misplaces such a shell. No sure result came of the search for a distortion that traps a hole at a charge of 0, so a lower state at a charge of +1 may have been missed.", "These further numbers aren't settled. At a charge of +1 the search for a trapped hole found one that is bound by 0.15 eV, but without the hole that structure relaxes in PBEsol to 0.22 eV below the counted one at 0.", "The chemical potentials rest on energies at 0 K in r²SCAN+rVV10, by our DFT code, of the elements, the host and any competing phases, each relaxed within its symmetry and searched for lower magnetic states in small cells. Those phases were picked from lists of known and predicted crystals by earlier calculations and learned potentials' estimates, so one may have been missed. Unmeasured cells that seem to be only the host with a little of the guest weren't counted.", "The formation energy depends only on the difference between the two chemical potentials, and other pairs may give the same."], "on HSE06": ["The defect's levels aren't settled, since no sure result came of the search for a distortion that traps a hole at the neutral defect. What follows is what came out all the same, and none of it is settled.", "Our DFT code then relaxed the perfect cell and three of the defect's structures in HSE06, on the same lattice but without dispersion forces. The perfect cell's atoms hardly moved. The valence-band top is the perfect cell's highest level, moved by HSE06's step from its k-point to the true top, and the gap of 0.4 eV is HSE06's by our DFT code.", "At each structure's end our DFT code searched for a lower electronic state, with the net spin free. The atoms were held in that search, so it can miss a state that is lower only once they have moved. For the states that count it found none more than 0.03 eV lower.", "The states that are counted give no level in the gap.", "Counting from the valence-band top, the study from r²SCAN+rVV10's energies, in the same gap, has no level in the gap.", "At a charge of 0, it has 4 As at 2.82 to 2.87 Å, where In had 4 As at 2.63 Å, and lies 0.4 Å off the site.", "At a charge of +2 it can rearrange, but the best such structure that was found misses being stable by 0.17 eV where it comes nearest: it has 4 As at 2.88 to 3.09 Å, where In had 4 As at 2.63 Å, and lies 1.2 Å off the site, and one As atom has moved 1.1 Å away from the defect's site, and two As have formed a bond of 2.71 Å.", "The defect's own relaxation in HSE06 gained 0.02 eV at +2, 0.02 eV at +1 and 0.01 eV at 0.", "Where La has a partly filled d or f shell, its levels are less sure, since its starting structures and spins come from semilocal functionals, and a hybrid too can misplace such a shell. No sure result came of the search for a distortion that traps a hole at a charge of 0, so a lower state at a charge of +1 may have been missed."], "on DD-RSH-CAM": ["The defect's levels aren't settled, since no sure result came of the search for a distortion that traps a hole at the neutral defect. What follows is what came out all the same, and none of it is settled.", "Our DFT code then relaxed the perfect cell and three of the defect's structures in DD-RSH-CAM, on the same lattice but without dispersion forces. The perfect cell's atoms hardly moved. The valence-band top is the perfect cell's highest level, moved by DD-RSH-CAM's step from its k-point to the true top, and the gap of 0.5 eV is DD-RSH-CAM's by our DFT code. DD-RSH-CAM's share of exact exchange falls from 100% at short range to 8% at long range, which is the inverse of the crystal's electronic permittivity, and is half way between at 0.4 Å.", "At each structure's end our DFT code searched for a lower electronic state, with the net spin free. The atoms were held in that search, so it can miss a state that is lower only once they have moved. For the states that count it found none more than 0.03 eV lower.", "As the Fermi level rises through the gap, the defect's charge goes from +1 to 0. (+1/0) lies 0.06 eV above the valence-band top and 0.48 eV below the conduction-band bottom.", "Counting from the valence-band top, the study from r²SCAN+rVV10's energies, in HSE06's gap of 0.4 eV, has no level in the gap.", "At a charge of 0, it has 4 As at 2.83 to 2.88 Å, where In had 4 As at 2.63 Å, and lies 0.4 Å off the site. At a charge of +1, with one unpaired electron and 74% of the atoms' spin on three As and one La, it has 4 As at 2.87 to 2.94 Å, where In had 4 As at 2.63 Å, and lies 0.9 Å off the site.", "At a charge of +2 it can rearrange, but the best such structure that was found misses being stable by 0.03 eV where it comes nearest: it has 4 As at 2.89 to 3.08 Å, where In had 4 As at 2.63 Å, and lies 1.2 Å off the site, and one As atom has moved 1.1 Å away from the defect's site, and two As have formed a bond of 2.71 Å.", "The defect's own relaxation in DD-RSH-CAM gained 0.01 eV at +2, 0.01 eV at +1 and 0.01 eV at 0.", "Where La has a partly filled d or f shell, its levels are less sure, since its starting structures and spins come from semilocal functionals, and a hybrid too can misplace such a shell. No sure result came of the search for a distortion that traps a hole at a charge of 0, so a lower state at a charge of +1 may have been missed."]}, "run_times": ["HSE06 single point, with a search for lower states, in our DFT code (54 atoms): 255 s on 8 vCPUs (AMD EPYC).", "HSE06 relaxation, with a search for lower states, in our DFT code, 4 runs (54 atoms): 146 to 1,471 s each on 8 vCPUs (AMD EPYC, Intel Xeon).", "HSE06 band edges of the host in our DFT code (2 atoms): 5 s on 16 vCPUs (AMD EPYC).", "DD-RSH-CAM single point, with a search for lower states, in our DFT code (54 atoms): 230 s on 8 vCPUs (AMD EPYC).", "DD-RSH-CAM relaxation, with a search for lower states, in our DFT code, 4 runs (54 atoms): 110 to 1,733 s each on 8 vCPUs (AMD EPYC, Intel Xeon).", "DD-RSH-CAM band edges of the host in our DFT code (2 atoms): 8 s on 16 vCPUs (AMD EPYC)."]}